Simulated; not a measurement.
{"step": "PH3* → PH2* + H*", "face": "Rh(111)", "about": "Part of a network of reactions for the thermal atomic layer deposition of Rh on itself. The slab was cut from the crystal at rev-vdW-DF2's lattice (a = 3.811 Å), and is 6.6 Å thick, with its lowest 50% of atoms held. In rev-vdW-DF2's tests of this slab with Cl, CO and an adatom, a finer k-mesh than the energies' moved an energy of adsorption by up to 0.01 eV (0.6%), a wider cell (where the site was the same) by 0.04 eV (2.1%), and more held layers by 0.06 eV (3.0%), where the percentages are of those energies' mean size. The clean slab has no moment in rev-vdW-DF2, but r²SCAN+rVV10 has a magnetic state that is 3 meV an atom lower, which isn't used.", "method": "Plane-wave PAW DFT in our DFT code. rev-vdW-DF2 made the structures and vibrations, from starts that learned potentials proposed, and r²SCAN+rVV10, optB88-vdW and RPBE are single points on those structures. optB88-vdW is close kin to rev-vdW-DF2, so their agreement shows little, and RPBE has no dispersion, so it binds large fragments too weakly. A star marks what is adsorbed. Each fragment is alone in its cell on a clean face, where a film that grows is crowded and rough. Energies are electronic, with no zero-point energy unless they say so. The slab is Rh64, with its lowest 32 atoms held, in a cell of 1.01 nm² by 22.5 Å, with a dipole correction. Its k-mesh is 2×2 shifted for structures and 3×3 shifted for energies, which are extrapolated from a Gaussian smearing of 0.2 eV. Each energy had a search for lower electronic states. rev-vdW-DF2's also tested for a magnet, and the other methods have spin only where it found one. Wavenumbers are with the slab held still, so by the reduced mass the stretch of a bond to one of its atoms is too low, by up to about half where that atom is much the lighter. Reactants and products are each at their lowest found, and apart, from runs that aren't among those timed here. Free molecules and solids were relaxed in rev-vdW-DF2 too, in cells and meshes of their own, and each method has one cutoff for them and the slab. Atoms count as bonded within 1.22 times the sum of their covalent radii plus 0.1 Å, and hollows of different stacking aren't told apart.", "search": "The learned potential PET-MAD began 18 scans and 40 guesses with the bonds half made, and refined the lowest, which it also tried at 24 other places. Another learned potential climbed from 32 copies of the lowest tops. DFT tried 1 of the lowest paths, and a lower one may exist. Moves between sites and conformers are taken to be faster than the step. One calculator jumped between all these structures, which is the likely cause of any warning on its trajectory's energy.", "known_errors": ["Against 15 barriers of small molecules on Ru, Rh, Ir and NiAl, derived from measurements (three are those of functionals that match molecular beams, one of them RPBE), the mean absolute error was 0.41 eV (46% of the mean size) in rev-vdW-DF2, 0.50 (55%) in r²SCAN+rVV10, 0.35 (39%) in optB88-vdW and 0.16 (18%) in RPBE. On average rev-vdW-DF2 put the 7 from the gas 0.56 eV (77%) too low, the 5 splittings on the surface 0.29 eV (31%) too low and the 3 recombinations 0.28 eV (22%) too high. In rev-vdW-DF2, 29 differences between them of over 0.2 eV (0.87 on average) were 58% off, and 86% had the right sign. So rev-vdW-DF2 missed our pass mark (0.2 eV and 25%, with differences under 50% off and 85% right in sign). RPBE met it. Trends between faces are barely tested. No measured case had a halogen, a precursor or a large ligand, or was on Mo or a silicide.", "A random 162 steps were searched again on PET-MAD alone, about three times as hard and from another seed. In rev-vdW-DF2 its top was over 0.1 eV lower (about 14% of a typical barrier) in 24, and that much higher in 11. Only 10 of the lower ones were converged saddles that lead to the products, and those were at most 0.5 eV lower.", "As a test of the program alone, VASP made r²SCAN+rVV10 single points on the same structures for 1099 steps of smaller fragments without spin. Its barriers differed from our DFT code's by a mean 0.004 eV (0.6% of their mean size), and by at most 0.03."], "outcome": "The top is a saddle that was converged on DFT's forces, with a negative curvature along its mode. DFT relaxations from its two sides gave the structures before and after it. Those could stop at 0.05 eV/Å, so either may be a shelf and no true minimum. The saddle's mode hardly changes the reacting P–H distance, so it's mainly another motion, such as a turn, a slide or an approach to the slab.", "top_above_the_reactants_eV": {"rev-vdW-DF2": 0.1, "r²SCAN+rVV10": 0.08, "optB88-vdW": 0.14, "RPBE": 0.17, "range": "0.09 eV, 73% of their mean size (0.06 eV without RPBE)"}, "top_above_the_free_molecule_eV": {"rev-vdW-DF2": -1.61, "r²SCAN+rVV10": -1.88, "optB88-vdW": -1.56, "RPBE": -0.97, "range": "0.91 eV, 60% of their mean size (0.32 eV without RPBE)", "signs": "agree"}, "reaction_energy_eV": {"rev-vdW-DF2": -0.82, "r²SCAN+rVV10": -0.96, "optB88-vdW": -0.7, "RPBE": -0.67, "range": "0.29 eV, 37% of their mean size (0.26 eV without RPBE)", "signs": "agree"}, "rates": {"about": "By transition-state theory, at kT/h over the highest in free energy of the top and the two sides, with no tunnelling, diffusion or count of equivalent paths. Where two fragments meet, a constant is per site, and is to be multiplied by both coverages. The adsorbate's atoms vibrate harmonically on a rigid slab, with imaginary modes and those under 50 cm⁻¹ raised to that, which understates the entropy of what is loosely bound.", "°C": [200, 300, 400], "forward": {"rev-vdW-DF2_zero_point_change_to_the_top_eV": -0.03, "rev-vdW-DF2_prefactor_over_the_top_at_300_°C_per_s": "8.9e+11", "log10_rate_constant_per_s": {"rev-vdW-DF2": [11.1, 11.3, 11.4], "r²SCAN+rVV10": [11.4, 11.5, 11.6], "optB88-vdW": [10.7, 10.9, 11.1], "RPBE": [10.4, 10.7, 10.9], "range": [1.0, 0.8, 0.7], "range_without_RPBE": [0.7, 0.6, 0.5]}}, "backward": {"rev-vdW-DF2_zero_point_change_to_the_top_eV": 0.05, "rev-vdW-DF2_prefactor_over_the_top_at_300_°C_per_s": "1.2e+13", "log10_rate_constant_per_s": {"rev-vdW-DF2": [2.7, 4.5, 5.8], "r²SCAN+rVV10": [1.4, 3.4, 4.9], "optB88-vdW": [3.5, 5.2, 6.4], "RPBE": [3.5, 5.2, 6.4], "range": [2.1, 1.8, 1.5], "range_without_RPBE": [2.1, 1.8, 1.5]}}, "from_the_gas": {"about": "Of an ideal gas that is trapped at every collision, and then either leaves or takes this step, on 15 sites a nm².", "collisions_per_site_and_s_at_10_Pa": [14000.0, 13000.0, 12000.0], "log10_chance_per_collision": {"rev-vdW-DF2": [0.0, 0.0, 0.0], "r²SCAN+rVV10": [0.0, 0.0, 0.0], "optB88-vdW": [0.0, 0.0, 0.0], "RPBE": [0.0, 0.0, 0.0], "range": [0.0, 0.0, 0.0], "range_without_RPBE": [0.0, 0.0, 0.0]}}}, "in_rev-vdW-DF2": {"apart": {"PH3*": "P to 1 Rh", "H*": "H to 3 Rh", "PH2*": "P to 2 Rh"}, "along_the_path": {"before": {"eV_against_the_top_on_the_structures_mesh": -0.08, "parting_P1–H2_Å": 1.42, "bonded": "P to 1 Rh"}, "top": {"eV_against_the_top_on_the_structures_mesh": 0.0, "parting_P1–H2_Å": 1.44, "bonded": "P to 2 Rh"}, "after": {"eV_against_the_top_on_the_structures_mesh": -0.91, "parting_P1–H2_Å": 3.05, "bonded": "P to 2 Rh; H to 3 Rh"}}, "at_the_top": {"bonds_to_the_slab_Å": {"P1–Rh(s)": [2.22, 2.83]}, "own_bonds_Å": {"P1–H2": 1.44, "P1–H3": 1.43, "P1–H4": 1.43}, "bader_charge_e": 0.24, "bader_charges_e": {"P1": 1.55, "H2": -0.43, "H3": -0.44, "H4": -0.44}, "work_function_eV": {"clean": 5.43, "with_it": 4.79}, "d_band_centre_of_the_bonded_atoms_when_clean_eV": -1.77, "largest_move_of_a_slab_atom_Å": 0.1, "wavenumbers_cm-1": "87i 63 181 292 393 503 946 1019 1042 2170 2301 2309", "structure_Å": "P1 0.00 0.00 2.16; H2 -1.43 0.04 2.36; H3 0.34 1.08 3.03; H4 0.28 -1.10 3.02; Rh(s) -1.88 0.00 0.04; Rh(s) 0.86 0.00 0.10"}}, "notes": ["No barrier was sought between the gas and its adsorbed state."], "run_times": ["a search for a fragment's poses with the learned potential PET-MAD (68 atoms): 244 s on 16 vCPUs (AMD EPYC).", "a search for a step's saddles with the learned potential PET-MAD (68 atoms): 1,101 s on 16 vCPUs (AMD EPYC).", "rev-vdW-DF2 search for a saddle and its ends in our DFT code, with the learned potential PET-MAD choosing the steps (68 atoms): 458 s on 16 vCPUs (AMD EPYC).", "rev-vdW-DF2 relaxation of a slab in our DFT code (64 atoms): 27 s on 16 vCPUs (AMD EPYC).", "rev-vdW-DF2 single point on a slab in our DFT code, with a search for lower electronic states, 3 runs (64 to 68 atoms): 21 to 336 s each on 16 vCPUs (AMD EPYC).", "r²SCAN+rVV10 single point on a slab in our DFT code, with a search for lower electronic states, 2 runs (64 to 68 atoms): 103 to 178 s each on 16 vCPUs (AMD EPYC).", "optB88-vdW single point on a slab in our DFT code, with a search for lower electronic states, 2 runs (64 to 68 atoms): 43 s each on 16 vCPUs (AMD EPYC).", "RPBE single point on a slab in our DFT code, with a search for lower electronic states, 2 runs (64 to 68 atoms): 26 to 47 s each on 16 vCPUs (AMD EPYC).", "searches for saddles and their ends with a learned potential, and not DFT (68 atoms): 16 s on one shared H100.", "rev-vdW-DF2 force constants of an adsorbate by finite differences in our DFT code (68 atoms): 300 s on 16 vCPUs (AMD EPYC)."]}